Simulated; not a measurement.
{"formula": "CaSn2Sb2", "space_group": "R-3m", "property": "optical response and colour of a metal", "method": {"name": "r²SCAN+rVV10", "program": "dft", "known_error": "In our tests on 21 metals, its reflectance near 633 nm missed the measured one by 4 percentage points in the median, but by 19 to 28 in copper, TiN and AuAl₂, and in an earlier test by 38 in VN."}, "notes": ["The spectrum is that of independent particles, without local fields or spin–orbit coupling. The free electrons' damping isn't calculated, but taken as 0.1 eV. The transitions between bands are smeared by 0.1 eV, and their lifetimes, which would smooth peaks and dips, are left out.", "A reflectance is a flat surface's at normal incidence, and the colour is that of its mirror reflection in daylight. They and ε are means over polarisations. The film is free-standing and has that mean ε, and the sunlight is AM1.5G. The sphere is far smaller than the wavelength, and a value for a range is a mean over photon energy."], "caution": "Some of these results are doubtful; see the notes after them.", "values": {"unscreened_plasma_energy_of_free_electrons_eV": null, "polarisation_of_plasmon_and_onset": "none, as they are those of the mean ε", "lowest_plasmon_eV": null, "interband_onset_eV": 0.33, "reflectance_percent": {"450 nm": 62, "550 nm": 55, "633 nm": 52, "650 nm": 52}, "permittivity_at_633_nm": {"ε1": 22, "ε2": 24}, "interband_ε2": {"0.5 eV": 6.2, "0.75 eV": 12, "1 eV": 14, "1.25 eV": 14, "1.5 eV": 18, "2 eV": 25, "3 eV": 33, "5 eV": 3.0}, "colour_CIELAB": {"L*": 79, "a*": -1, "b*": -6, "C*": 6}, "sunlight_absorbed_by_an_opaque_piece_percent": 47, "daylight_through_a_10_nm_film_percent": 13, "width_of_hyperbolic_range_eV": 0.0, "absorption_of_a_small_sphere_in_water_um2_per_um3": {"400 to 700 nm": 6.1, "700 to 1350 nm": 2.1}, "mean_interband_ε2_from_800_to_2500_nm": 13}, "structure": {"cell": {"a": 4.416, "c": 26.991}, "sites": [["Ca", "3a", 0, 0, 0], ["Sn", "6c", 0, 0, 0.2059], ["Sb", "6c", 0, 0, 0.4056]], "relaxed_in": "r²SCAN+rVV10", "starting_structure": "a calculated one from the Alexandria database"}, "ground_state": {"method": "r²SCAN+rVV10", "program": "dft", "energy_above_hull_meV_per_atom": 0, "magnetic_order": "none"}, "notes_on_the_results": {"notes": ["In this method it is a semimetal, whose few free carriers depend on how the Fermi level is smeared. Their plasma energy comes out about 1.1 eV (1.3 across c and 0.8 along c), which is too rough to count as a value, and the plasmon gets none either.", "Up to 8 eV, the mean ε₂ of the transitions between bands has a local peak of 35 at 2.8 eV. It first reaches 1 at 0.33 eV.", "At 633 nm, by axis, ε is 24 + 29i across c and 17 + 14i along c. Depending on the polarisation, it reflects 55% across c and 45% along c, a contrast of 11 points by the unrounded values.", "The absorption of a small sphere of it in water has no strong, clear peak between 0.5 and 5 eV, but rises to 78 μm² per μm³ by 5 eV. The sphere's plasmon needs ε₁ near −3.5 and a small ε₂.", "From 2.59 eV to 3.02 eV, ε₁ is negative for one polarisation and positive for another. But to count as hyperbolic it has to be larger in size than ε₂ in both, and no such range is 0.05 eV wide. Within that stretch it comes nearest at 2.91 eV, where ε is −8.4 + 31i across c and 12 + 44i along c."]}, "run_times": {"this_property": ["r²SCAN+rVV10 single point with independent-particle optics (5 atoms, 400 k-points, 82 bands, k·p interpolation between the k-points): 46 s on 4 vCPUs (AMD EPYC)."]}}